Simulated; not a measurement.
{"material": "amorphous Zr₆₃La₃₇ oxide", "family": "amorphous high-κ oxides", "design": {"base": "La", "second": "Zr", "second_percent": 63, "third": null, "third_percent": 0, "fourth": null, "fourth_percent": 0, "nitrogen": 0}, "nominal_atomic_percent": {"La": 13.14, "O": 64.48, "Zr": 22.38}, "method": "One cell of this glass, which learned potentials quenched from the melt and DFT then relaxed. One cell's values scatter about the glass's. Springs kept the hot anions from pairing. So fast a quench leaves more disorder than a real glass has, and the composition may really crystallise or unmix. VASP then calculated the cells in r²SCAN+rVV10 at one k-point, without spin. A cell counts as relaxed if no force is over 0.15 eV/Å. A learned potential proposes how the ions follow a strain or a field, and directions in which it slides are pinned. That can leave one cell's modulus a fifth too high. The moduli are Voigt's averages, an upper bound. Neighbours are counted within 1.32 times the cation's usual distance to its three nearest anions, and their means are over the cations. The mean bond length averages each kind of bond's median. The formation energy is from the elements' crystals and molecules, whose runs had their own cutoff and k-meshes, with no correction. The electrons' responses are plain r²SCAN's. The spectrum is of independent electrons on a finer mesh, with the empty bands raised by HSE06's shift. Tauc's line is fitted where α is 30,000 to 200,000 per cm, and no gap is given where it ends well below the cells' lowest transitions. The index is at 633 nm, from ε∞ in a finite field, with that spectrum's dispersion.", "check_against_measurements": {"summary": "Against measurements on dense films and bulk glasses of oxides and oxynitrides, this method's mean error, and its root-mean-square error in a change, were: density 1% low and 5% (45 cases); Young's modulus 18% low and 21% (29 cases); index 1% high and 3% (34 cases); dielectric constant κ 3% low and 37% (76 cases); Tauc gap 13% low and 23% (31 cases, and 1 with no value). Over amorphous materials of all sorts, they were 1% high and 2% for 50 bond lengths, and 1% high and 13% for 53 coordination numbers. No formation energy or thermal conductivity was compared.", "properties": {"density": {"bar": "met", "least_change_taken_as_resolved": "12%"}, "Young's modulus": {"bar": "missed, with an error in a change of 21% (23% among films), against a bar of 11% and 64% for predicting no change", "least_change_taken_as_resolved": "26%"}, "refractive index": {"bar": "missed, with an error in a change of 4.1% among films, against a bar of 3.5% and 19% for predicting no change", "least_change_taken_as_resolved": "7%"}, "dielectric constant κ": {"bar": "missed, with an error in a change of 37% (45% among films), against a bar of 15% and 90% for predicting no change", "least_change_taken_as_resolved": "57%"}, "Tauc gap": {"bar": "missed, with an error in a change of 23%, against a bar of 9% and 39% for predicting no change", "least_change_taken_as_resolved": "26%"}, "mean bond length": {"bar": "missed, with an error in a change of 2.7% among films, against a bar of 2% and 22% for predicting no change", "least_change_taken_as_resolved": "4%"}, "mean coordination number": {"bar": "missed, with an error in a change of 13% (15% among films), against a bar of 10% and 69% for predicting no change", "least_change_taken_as_resolved": "17%"}}}, "known_limit": "In the comparison with measurements, five of nine films with much La or Zr had a calculated κ of 1.6 to 1.8 times the measured one, though two of LaLuO₃ had a third too little. So a rise in κ that comes from adding either may not be real.", "atoms_in_the_cell": {"La": 14, "O": 67, "Zr": 23}, "density_g_per_cm3": 5.409, "youngs_modulus_gpa": 87.909, "mean_coordination": 6.27, "mean_bond_length_angstrom": 2.255, "formation_energy_ev_per_atom": -3.665, "bulk_modulus_gpa": 78.896, "shear_modulus_gpa": 33.444, "failures": [], "structure_from_the_learned_potential": {"cubic_cell_side_angstrom": 11.646, "positions_angstrom": {"La": [[9.241, 1.295, 2.467], [10.089, 8.856, 0.072], [7.797, 8.809, 8.99], [5.23, 3.046, 9.784], [11.189, 3.008, 8.643], [10.558, 11.183, 8.229], [7.949, 2.157, 7.283], [8.234, 0.46, 10.885], [5.617, 1.168, 4.054], [2.914, 2.328, 6.448], [10.559, 9.409, 3.794], [2.35, 10.373, 5.728], [6.232, 5.468, 6.717], [4.406, 7.616, 2.361]], "O": [[4.187, 0.462, 5.709], [3.274, 0.211, 8.096], [1.443, 0.715, 4.807], [11.288, 6.326, 6.93], [1.608, 2.543, 1.053], [11.243, 2.091, 3.519], [7.592, 2.545, 1.541], [9.516, 10.316, 9.955], [5.62, 7.855, 10.104], [8.218, 11.149, 7.522], [8.241, 6.023, 5.194], [3.592, 0.995, 2.738], [2.097, 4.985, 6.556], [7.017, 5.762, 2.329], [9.093, 10.943, 1.124], [6.197, 10.433, 5.722], [2.529, 3.29, 4.033], [5.768, 10.048, 8.9], [2.356, 7.254, 8.537], [7.113, 4.075, 8.521], [8.583, 10.758, 3.539], [10.17, 8.657, 7.693], [8.913, 8.342, 2.318], [10.796, 6.672, 0.97], [10.392, 11.292, 5.631], [3.405, 9.502, 9.985], [7.352, 9.936, 11.297], [5.492, 3.395, 3.303], [5.951, 8.638, 1.147], [1.274, 5.357, 0.761], [4.638, 2.76, 0.561], [6.167, 11.564, 2.071], [7.803, 1.131, 5.114], [4.009, 9.386, 6.946], [3.68, 9.108, 4.227], [10.05, 2.836, 6.484], [6.707, 4.554, 11.177], [4.575, 5.937, 8.287], [4.778, 3.788, 5.779], [2.707, 0.426, 11.306], [0.678, 10.349, 11.155], [0.677, 1.672, 7.095], [8.271, 6.481, 8.012], [1.027, 11.608, 1.91], [10.343, 1.534, 0.369], [2.359, 7.912, 1.309], [1.032, 9.997, 8.16], [5.607, 0.287, 10.964], [11.522, 7.488, 10.015], [4.187, 5.145, 1.922], [0.569, 0.959, 9.71], [5.884, 1.429, 8.061], [2.227, 6.143, 3.664], [0.917, 4.734, 9.556], [3.364, 3.233, 8.454], [3.527, 4.718, 10.578], [6.528, 8.533, 3.683], [6.013, 7.807, 7.121], [4.984, 6.485, 4.71], [9.354, 1.58, 9.041], [11.319, 6.98, 4.001], [0.219, 8.935, 1.989], [8.914, 8.644, 5.286], [9.868, 4.601, 10.218], [1.282, 8.223, 6.045], [3.904, 10.204, 1.008], [8.584, 7.218, 10.6]], "Zr": [[0.791, 6.879, 2.166], [4.405, 0.653, 0.867], [0.549, 0.997, 0.094], [4.067, 4.634, 4.095], [2.94, 4.169, 0.664], [1.149, 6.381, 5.39], [11.172, 1.511, 5.462], [4.373, 8.028, 8.564], [8.185, 10.794, 5.556], [5.25, 8.592, 5.373], [6.295, 4.022, 1.507], [5.186, 11.32, 7.472], [11.415, 5.738, 10.931], [1.87, 9.916, 1.022], [2.211, 11.071, 9.544], [0.485, 8.024, 8.127], [2.718, 5.146, 8.586], [7.867, 7.06, 3.487], [1.713, 1.697, 3.048], [8.061, 5.418, 9.94], [7.4, 9.923, 1.899], [5.326, 9.659, 11.071], [9.457, 7.055, 6.526]]}}, "structure_relaxed_by_dft": {"cubic_cell_side_angstrom": 11.623, "positions_angstrom": {"La": [[9.191, 1.301, 2.481], [10.106, 8.89, 0.096], [7.824, 8.816, 8.974], [5.191, 3.115, 9.723], [11.205, 3.001, 8.654], [10.551, 11.18, 8.2], [7.953, 2.164, 7.261], [8.2, 0.485, 10.858], [5.595, 1.203, 4.06], [2.898, 2.335, 6.428], [10.61, 9.359, 3.862], [2.323, 10.372, 5.776], [6.211, 5.467, 6.684], [4.381, 7.618, 2.344]], "O": [[4.194, 0.485, 5.727], [3.306, 0.198, 8.121], [1.443, 0.731, 4.804], [11.272, 6.323, 6.952], [1.593, 2.515, 1.031], [11.216, 2.095, 3.509], [7.542, 2.522, 1.5], [9.503, 10.328, 9.935], [5.656, 7.798, 10.085], [8.17, 11.126, 7.495], [8.224, 5.996, 5.19], [3.59, 0.992, 2.728], [2.07, 4.963, 6.517], [7.03, 5.725, 2.336], [9.07, 10.956, 1.115], [6.178, 10.431, 5.683], [2.505, 3.293, 4.008], [5.747, 9.981, 8.874], [2.364, 7.266, 8.402], [7.11, 4.067, 8.478], [8.646, 10.728, 3.533], [10.127, 8.65, 7.689], [8.921, 8.341, 2.32], [10.759, 6.686, 0.985], [10.386, 11.282, 5.64], [3.407, 9.436, 9.992], [7.376, 9.884, 11.284], [5.455, 3.392, 3.268], [5.996, 8.571, 1.145], [1.221, 5.317, 0.75], [4.608, 2.738, 0.507], [6.181, 11.531, 2.104], [7.815, 1.138, 5.071], [4.007, 9.378, 6.932], [3.628, 9.089, 4.228], [10.072, 2.867, 6.491], [6.665, 4.575, 11.134], [4.577, 5.896, 8.299], [4.779, 3.773, 5.742], [2.694, 0.305, 11.375], [0.658, 10.311, 11.156], [0.67, 1.604, 7.107], [8.226, 6.482, 7.994], [0.999, 11.57, 1.943], [10.304, 1.544, 0.367], [2.353, 7.868, 1.254], [1.044, 9.983, 8.154], [5.613, 0.226, 10.948], [11.551, 7.518, 10.014], [4.168, 5.146, 1.9], [0.615, 0.948, 9.715], [5.905, 1.432, 8.098], [2.23, 6.144, 3.658], [0.878, 4.787, 9.518], [3.291, 3.234, 8.434], [3.461, 4.735, 10.544], [6.523, 8.523, 3.674], [5.987, 7.785, 7.08], [4.952, 6.493, 4.689], [9.354, 1.572, 9.008], [11.265, 6.889, 3.988], [0.268, 8.92, 2.042], [8.871, 8.621, 5.291], [9.821, 4.574, 10.174], [1.116, 8.3, 5.938], [3.95, 10.126, 1.055], [8.682, 7.196, 10.558]], "Zr": [[0.796, 6.844, 2.149], [4.432, 0.626, 0.881], [0.517, 0.958, 0.119], [4.032, 4.645, 4.073], [2.91, 4.154, 0.652], [1.123, 6.398, 5.37], [11.158, 1.522, 5.454], [4.395, 8.007, 8.544], [8.165, 10.756, 5.526], [5.218, 8.589, 5.344], [6.271, 4.026, 1.481], [5.203, 11.311, 7.468], [11.326, 5.757, 10.908], [1.901, 9.898, 1.029], [2.218, 11.033, 9.548], [0.461, 8.017, 8.12], [2.678, 5.165, 8.548], [7.879, 7.045, 3.479], [1.7, 1.693, 3.029], [8.03, 5.43, 9.907], [7.408, 9.889, 1.902], [5.34, 9.596, 11.06], [9.434, 7.027, 6.52]]}}, "run_times": ["melt and quench on the learned potential PET-MAD-S 1.6 (with VASP's single points, to correct its pressure), 4 runs (96 to 104 atoms): 6,472 to 9,981 s each on 4 vCPUs (AMD EPYC).", "r²SCAN+rVV10 relaxation in VASP, 6 runs (96 to 104 atoms): 359 to 1,430 s each on 16 vCPUs (AMD EPYC, Intel Xeon).", "r²SCAN response to a field in VASP, 4 runs (96 to 104 atoms): 2,506 to 5,222 s each on 16 vCPUs (AMD EPYC).", "r²SCAN+rVV10 force constants in VASP, 4 runs (96 to 104 atoms): 618 to 1,223 s each on 16 vCPUs (AMD EPYC, Intel Xeon).", "r²SCAN+rVV10 elastic constants in VASP, 6 runs (96 to 104 atoms): 937 to 2,438 s each on 16 vCPUs (AMD EPYC, Intel Xeon).", "HSE06 levels in VASP, 4 runs (96 to 104 atoms): 256 to 657 s each on 16 vCPUs (AMD EPYC, Intel Xeon).", "r²SCAN optical spectrum in VASP, 4 runs (96 to 104 atoms): 748 to 2,890 s each on 16 vCPUs (AMD EPYC, Intel Xeon).", "r²SCAN response to a field in VASP (again, by damped steps, as the Born charges had missed their sum rule) (101 atoms): 6,075 s on 16 vCPUs (AMD EPYC).", "melt and quench on the learned potential PET-MAD-S 1.6, 2 runs (104 atoms): 6,436 to 8,698 s each on 4 vCPUs (AMD EPYC)."]}